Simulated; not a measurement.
{"formula": "FeNi5Pt2", "space_group": "I4/mmm", "property": "magnetic ground state among collinear orders", "method": {"name": "r²SCAN", "program": "dft", "known_error": "On metals of V to Ni other than oxides and halides in our tests, it told rightly whether a magnet has a net moment or is an antiferromagnet in 82 of 96, made strong magnets' net moments 14% too large on average, and gave moments to 13 of 22 that have no magnetic order. Its competing phases and elements may have used any of our builds. Put on one zero, their energies agreed within 0.13 meV per atom in nine of ten, but about one magnetic run in fifty ended in another state."}, "notes": ["The moments are spins alone, and a site's is that within a sphere whose radius is about 0.4 of its atom's shortest bond.", "A label such as Ni1 counts that element's sites, in the structure's order.", "The values with spin–orbit coupling rest on a further run, with no atom moved and the spins started along c. All the others leave it out.", "Moments that are too large can reverse the polarisation's sign, as they do in iron.", "r²SCAN puts the magnetic metals Cr, Fe and Co too low in energy beside many of their compounds, so one that has been made can seem unstable, most of all where that element is among its competing phases.", "In our tests r²SCAN made most magnetic metals' net moments too large, a few by over half. A weak moment can be several times too large, and even a large one may not be real."], "caution": "Some of these results are doubtful; see the notes after them.", "structure": {"cell": {"a": 3.71, "c": 14.017}, "sites": [["Fe", "2a", 0, 0, 0], ["Ni", "2b", 0, 0, 0.5], ["Ni", "8g", 0, 0.5, 0.116], ["Pt", "4e", 0, 0, 0.2535]], "relaxed_in": "r²SCAN", "starting_structure": "a calculated one from the Alexandria database"}, "values": {"magnetic_order": "ferromagnetic", "kind_of_order_is_decided_in_this_method": true, "net_moment_μB_per_formula_unit": 7.33, "magnetisation_T": 0.89, "site_moments_μB": {"Fe": 3.2, "Ni1": 0.8, "Ni2": 0.85, "Pt": 0.22}, "spin_polarisation_at_fermi_level_percent": -50, "with_spin_orbit": {"sizes_of_spin_moments_μB": {"Fe": 3.2, "Ni": 0.84, "Pt": 0.22}, "net_spin_moment_μB_per_formula_unit": 7.33}, "without_it_on_the_same_k_points": {"sizes_of_spin_moments_μB": {"Fe": 3.2, "Ni": 0.85, "Pt": 0.23}, "net_spin_moment_μB_per_formula_unit": 7.41}, "list_of_orders": [{"order": "parallel spins", "energy_meV_per_magnetic_atom": 0}, {"order": "spins opposed in none of the Fe–Fe pairs at 3.71 Å and half at 7.48 Å", "energy_meV_per_magnetic_atom": 7.5}, {"order": "spins opposed in none of the Fe–Fe pairs at 3.71 Å and all at 7.48 Å", "energy_meV_per_magnetic_atom": 16.4}, {"order": "spins opposed in half of the Fe–Fe pairs at 3.71 Å and half at 7.48 Å", "energy_meV_per_magnetic_atom": 88}, {"order": "spins opposed in all of the Fe–Fe pairs at 3.71 Å and half at 7.48 Å", "energy_meV_per_magnetic_atom": 99}]}, "ground_state": {"method": "r²SCAN", "program": "dft", "energy_above_hull_meV_per_atom": 65}, "notes_on_the_results": {"notes": ["By their coarse meshes of k-points, the list's energies can be several meV off.", "The polarisation is averaged over about 0.1 eV, and is negative since it favours the minority spin.", "Another structure of this formula, one from Alexandria in space group Pbam, lies 63 meV per atom below the crystal.", "This is the lowest state found from seven collinear starts. The list's distances and energies, per Fe or Ni atom, are from rougher runs with fewer k-points, on the structure relaxed from parallel spins. With the two compared states relaxed and with the full k-points, the best other state of short period (spins opposed in none of the pairs at 3.71 Å and all at 7.48 Å) lies 16.4 meV per Fe or Ni atom higher. An order that turns over less often, as with two layers up and two down, or unevenly, as with one spin in four, lies closer to parallel spins, at +7.5 meV per Fe or Ni atom in the rougher runs, but isn't counted as the best other state. The list leaves out the state without moments, which lies at +406."]}}